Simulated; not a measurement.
{"formula": "Ba2Mg(BO3)2", "space_group": "R-3m", "property": "point defect", "of": {"defect": "La on Ba's site"}, "method": {"name": "HSE06 supercell at one k-point, with the atoms held where r²SCAN left them after a search in PBEsol, and corrected for its size", "program": "VASP 6.6.1, with our DFT code for the band gap and the permittivities, and pydefect 0.10.1 for the correction"}, "notes": ["Charges from +1 to −1 were calculated, in a supercell of 66 atoms whose images lie 9.9 Å apart. There, at one mean-value k-point, away from Γ, VASP relaxed eleven defect structures with PBEsol, and then, with r²SCAN, the best at each charge that the defect held. A relaxation stops, often at its first step in the second functional, once it is predicted to gain under 4 meV more in the first or 8 meV in the second, and that gain is counted. One that runs out of steps may have up to 50 meV left. The size correction (after Kumagai and Oba) uses a static permittivity of 10.7 to 12.5 by axis.", "Where La has a partly filled d or f shell, its levels are less sure, since its structures and spins come from semilocal functionals, and a hybrid too can misplace such a shell.", "Only the nearest neighbours are listed, so longer bonds may be left out.", "The remaining notes are on the crystal's structure and ground state.", "The gap in r²SCAN is typically 20 to 30% too narrow, by our tests."], "caution": "Some of these results are doubtful; see the notes after them.", "values": {"host_band_gap_eV": 6.61, "stable_charges": [1, 0, -1], "transition_levels": [{"charges": "+1/0", "above_valence_band_eV": 5.27, "below_conduction_band_eV": 1.34}, {"charges": "0/-1", "above_valence_band_eV": 5.63, "below_conduction_band_eV": 0.97}]}, "structure": {"cell": {"a": 5.352, "c": 16.563}, "sites": [["Ba", "6c", 0, 0, 0.2238], ["Mg", "3a", 0, 0, 0], ["B", "6c", 0, 0, 0.4101], ["O", "18h", 0.1495, 0.8505, 0.5908]], "relaxed_in": "r²SCAN", "starting_structure": "a measured one from the Crystallography Open Database"}, "ground_state": {"method": "r²SCAN", "program": "our DFT code", "energy_above_hull_meV_per_atom": 0, "magnetic_order": "none"}, "notes_on_the_results": {"notes": ["VASP then ran HSE06 on three of the defect's structures and on the perfect cell, with the atoms held. Those are the states that were stable in r²SCAN or might become so, with any other spin that lay lowest in PBEsol but that neither of the two could hold, and the hybrid hasn't tested any other charge. The valence-band top is the perfect cell's highest level, moved by r²SCAN's step from its k-point to the true top, and the gap of 6.6 eV is HSE06's by our DFT code.", "As the Fermi level rises through the gap, the defect's charge goes from +1 to 0, then −1. (+1/0) lies 5.27 eV above the valence-band top and 1.34 eV below the conduction-band bottom. (0/−1) lies 5.63 eV above the valence-band top and 0.97 eV below the conduction-band bottom.", "Counting from the valence-band top, the study from r²SCAN's energies, in the same gap, has (+1/0) at 5.24 eV; (0/−1) at 5.73 eV.", "At a charge of +1, it has 9 O at 2.61 to 2.79 Å and 4 B at 3.05 to 3.13 Å, where Ba had 9 O at 2.74 to 2.98 Å and 4 B at 3.08 to 3.14 Å. At a charge of 0, with one unpaired electron and 75% of the atoms' spin on one La and one B, it has 9 O at 2.58 to 3.10 Å and 4 B at 2.64 to 3.11 Å, where Ba had 9 O at 2.74 to 2.98 Å and 4 B at 3.08 to 3.14 Å (of which 1 O is now 3.39 Å away), and lies 0.3 Å off the site. At a charge of −1, it has 4 B at 2.43 to 3.10 Å, 7 O at 2.60 to 2.68 Å and 1 Mg at 3.29 Å, where Ba had 9 O at 2.74 to 2.98 Å and 4 B at 3.08 to 3.14 Å (of which 3 O are now 3.31 to 3.55 Å away), and lies 0.4 Å off the site.", "In the study in r²SCAN, the last electron at a charge of −1 is bound hardly more deeply, if at all, than one that traps itself in the perfect crystal, which gains 0.84 eV with its self-interaction avoided. So it may belong or pass to the host, and that charge may not be stable. HSE06 often makes so wide a gap too narrow, by a few tenths of an eV or, in the widest, by over 2 eV, so levels may lie further from one edge or both than is given, and one just inside the true gap may be missed."], "on_the_method": {"known_error": "Twenty donors' levels were 0.13 eV from measured ones on average, but the eight deeper than 0.1 eV were 0.3 off and the worst 1.2."}}, "run_times": {"this_property": ["Our DFT code, r²SCAN single point (11 atoms, 108 k-points): 3 s on 4 vCPUs (AMD EPYC 9R45).", "Our DFT code, HSE06 single point with band energies (11 atoms, 50 k-points, bands at 1 k-point): 16 s on 16 vCPUs (AMD EPYC).", "Our DFT code, r²SCAN single point with band energies (11 atoms, 196 k-points, bands at 4 k-points): 7 s on 4 vCPUs (AMD EPYC).", "Our DFT code, r²SCAN DFPT Γ-point phonons, permittivity and Born charges with their ground state (11 atoms, 108 k-points, further k-points of its own for the field's response): 48 s on 4 vCPUs (Intel Xeon 6975P-C).", "pydefect, finite-size charge corrections, 13 runs: 2 to 3 s each on 4 vCPUs, summing to 28 s.", "Its runs, timed or not, include those on the perfect crystal, and the semilocal search for the defect's structures."]}}